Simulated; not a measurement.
{"formula": "FeTaTe4", "space_group": "C2/m", "property": "Bader charges", "method": {"name": "r²SCAN+rVV10, with Bader's analysis of the density", "program": "our DFT code", "known_error": "In our tests on over 100 crystals, our DFT code's and VASP's mean charges of an element differed by 0.01 e in the median, and by about 0.3 e at most, in perchlorates, where our DFT code's match a calculation with all the electrons."}, "notes": ["Sites are numbered by element in the order of the structure's list, and are given only where an element's atoms differ by 0.05 e or more.", "A Bader charge is not an oxidation state: in a salt it's usually smaller, and in an alloy it also counts how the atoms share the space.", "Our own script averages the atoms' charges, and gives any maximum of the density on a bond between two like atoms of a non-metal or metalloid to those atoms.", "Electrons between the atoms, as in an electride, count as an atom's unless the density has a maximum there.", "The values leave out spin–orbit coupling.", "The remaining notes are on the crystal's structure and ground state.", "r²SCAN+rVV10 can give a metal moments that are too large, or that the real one lacks, and can choose the wrong order."], "structure": {"cell": {"a": 15.408, "b": 3.668, "c": 12.569, "beta": 119.96}, "sites": [["Fe", "4i", 0.2428, 0, 0.3476], ["Ta", "4i", 0.2453, 0, 0.8339], ["Te", "4i", 0.141, 0, 0.9738], ["Te", "4i", 0.1564, 0, 0.4864], ["Te", "4i", 0.3928, 0, 0.7819], ["Te", "4i", 0.3972, 0, 0.3121]], "relaxed_in": "r²SCAN+rVV10", "starting_structure": "a calculated one from the Open Quantum Materials Database"}, "values": {"mean_charges_e": {"Fe": 0.29, "Ta": 1.34, "Te": -0.41}, "charges_of_unlike_sites_e": {"Te1": -0.59, "Te2": -0.11, "Te3": -0.39, "Te4": -0.53}, "mean_basin_volumes_Å3": {"Fe": 12.2, "Ta": 15.2, "Te": 31.6}}, "ground_state": {"method": "r²SCAN+rVV10", "program": "our DFT code", "energy_above_hull_meV_per_atom": 20, "magnetic_order": "antiferromagnetic"}, "run_times": {"this_property": ["Our DFT code, r²SCAN+rVV10 single point with Bader charges (24 atoms, 192 k-points, spin-polarised): 3.0 min on 16 vCPUs (Intel Xeon)."]}}